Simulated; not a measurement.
{"material": "Mo₃Si on InAs(110)", "family": "semiconductors under one contact", "design": {"semiconductor": "InAs", "face": "(110)", "contact": "Mo3Si"}, "name": "Mo₃Si on InAs(110)", "semiconductor": "InAs", "semiconductor_face": "(110)", "contact": "Mo3Si", "contact_structure": "A15", "contact_space_group": "Pm-3n", "spin": "none, so any magnetic order is left out", "terminating_element": null, "segregated_element": null, "method": "Periodic cells of alternating semiconductor and contact, each with two interfaces and its own orientation of the contact, which takes the strain. The learned potential PET-MAD chose each cell's endings and arrangement. Our DFT code then relaxed all but the semiconductor's middle in r²SCAN (PAW, 480 eV). A barrier joins r²SCAN's Fermi level to the bulk's HSE06 band edges through the electrostatic potential in that middle, with spin–orbit coupling in the valence edge. It and the interface energy are means of the cell's two interfaces. The interface energy is against the bulk semiconductor and the strained contact, whose strain energy is the learned potential's, at the chemical potentials given, which are in the middle of any range that is left free, and against the pure element for any added atoms. That with no reservoir has each cell at the potentials that favour it least, of those that the two crystals allow. A relaxation has settled once its forces are under 0.12 eV/Å and the next step promises under 0.03 eV, or once they are under 0.35 eV/Å and two steps have gained under 0.03 eV.", "check_against_measurements": {"summary": "The calculated electron barriers were compared with 84 published values, for cleanly laid metals and a few silicides on 16 semiconductors, and their difference between two semiconductors under one contact was 0.42 eV off (root mean square), or 0.38 eV without two partly finished cases. Diamond, SiC, GaN and ZnO were then set aside, as their barriers had been 0.6 to 1.2 eV off in separate checks of changing the contact, and on the other eleven it was 0.30 eV off, against 0.58 eV for predicting none, with barriers that were 0.16 eV too low on average, and nearly 0.4 eV on ZnS, ZnTe and CdTe. The difference between two contacts on one III–V crystal was worse than predicting none, and so was that between two nitrides or other such compounds on Si or Ge. On Ge, counting a later comparison, six of the seven contacts that were calculated under 0.35 eV measure 0.49 to 0.60. The ordered alloys, InAs, GaSb, AlSb, AlP, BP, BAs, BeTe, CdSe, the polar faces of CdS, compound contacts on any of these but Si and Ge, hole barriers, interface energies and the effect of changing the face are unchecked.", "properties": {"electron barrier": {"bar": "missed, with an error in a change of 0.42 eV, against a bar of 0.40 and 1.50 for predicting no change, once two partly finished cases are counted", "least_change_taken_as_resolved": "0.45 eV"}}, "failed": {"a barrier's change between two contacts on one III–V crystal": "an error in a change of 0.22 eV, against a bar of 0.40 and 0.17 for predicting no change", "a barrier's change between two nitrides or other such compounds on Si or Ge": "an error in a change of 0.36 eV, against a bar of 0.40 and 0.26 for predicting no change"}}, "notes": ["with one cell, the barrier is that of the arrangement found, and another search could give a different one", "arsenic's chemical potential is against its layers as r²SCAN relaxed them, which lie much further apart than in grey arsenic", "every interface is clean and at 0 K; the search lets the outer 3 to 4 Å of each crystal mix, which for a reactive metal can take up most or all of the contact, as that may be only 11 Å thick", "the search is short and can miss the lowest arrangement, and the barriers have no image lowering or band bending", "the k-mesh is shifted to leave out the zone's centre, so states at a band's very edge aren't sampled; a negative barrier means that the Fermi level lies in the band, and its size is rough", "VASP supplied the band edges' small steps from the k-mesh to the true extrema, and the spin–orbit shift"], "caution": "Some of these results are doubtful; see the notes after them.", "electron_barrier_eV": -0.61, "hole_barrier_eV": 0.86, "hse06_band_gap_eV": 0.25, "interface_energy_J_per_m2": 1.72, "interface_energy_with_no_reservoir_J_per_m2": 1.95, "values_are": "means over the cells", "cells_without_a_result": 0, "barrier_standard_error_eV": 0.14, "barrier_standard_error_is": "from the 0.14 eV by which such a contact's cells usually scatter", "chemical_potentials_against_the_elements_eV": {"In": -0.39, "As": -0.39, "Mo": -0.22, "Si": -0.66}, "cells": [{"contact_face": "(110)", "contact_strains_percent": [2.1, 2.1], "area_angstrom2": 105.5, "formula": "As52In52Mo73Si29", "electron_barrier_eV": -0.61, "hole_barrier_eV": 0.86, "interface_energy_J_per_m2": 1.72, "rough_electron_barriers_at_the_semiconductors_upper_and_lower_faces_from_the_field_in_its_middle_eV": [-0.67, -0.54], "k_mesh": [4, 2, 1], "largest_force_eV_per_angstrom": 0.115, "relaxation_settled": true, "thickest_mixed_layer_angstrom": 1.0, "contact_atoms": 102, "contact_atoms_over_3.6_angstrom_from_the_semiconductors": 71, "structure_from_the_learned_potential": {"lattice_angstrom": [[8.638, 0.0, 0.0], [0.0, 12.216, 0.0], [2.684, -2.279, 42.969]], "species": ["Mo", "Mo", "Mo", "Mo", "Mo", "Mo", "Mo", "Mo", "Mo", "Mo", "Mo", "Mo", "Mo", "Mo", "Mo", "Mo", "Mo", "Mo", "Si", "Si", "Si", "Si", "Si", "As", "Mo", "As", "In", "As", "In", "In", "As", "In", "As", "As", "In", "In", "In", "In", "As", "As", "In", "As", "In", "As", "As", "As", "In", "In", "In", "As", "In", "As", "In", "As", "In", "As", "In", "As", "In", "As", "In", "As", "In", "As", "In", "As", "In", "As", "In", "As", "In", "As", "In", "As", "In", "As", "In", "As", "In", "As", "In", "As", "In", "As", "In", "As", "In", "As", "In", "As", "In", "As", "In", "As", "In", "As", "As", "In", "As", "In", "As", "In", "In", "As", "In", "As", "In", "In", "As", "In", "As", "As", "As", "In", "In", "As", "As", "As", "In", "In", "In", "As", "In", "In", "As", "As", "As", "In", "Si", "Si", "Si", "Si", "Si", "Si", "Mo", "Mo", "Mo", "Mo", "Mo", "Mo", "Mo", "Mo", "Mo", "Mo", "Mo", "Mo", "Mo", "Mo", "Mo", "Mo", "Mo", "Mo", "Si", "Si", "Si", "Si", "Si", "Si", "Mo", "Mo", "Mo", "Mo", "Mo", "Mo", "Mo", "Mo", "Mo", "Mo", "Mo", "Mo", "Mo", "Mo", "Mo", "Mo", "Mo", "Mo", "Si", "Si", "Si", "Si", "Si", "Si", "Mo", "Mo", "Mo", "Mo", "Mo", "Mo", "Mo", "Mo", "Mo", "Mo", "Mo", "Mo", "Mo", "Mo", "Mo", "Mo", "Mo", "Mo", "Si", "Si", "Si", "Si", "Si", "Si"], "cartesian_positions_angstrom": [[0.687, 6.475, -16.108], [0.809, 3.488, -16.107], [3.568, 2.39, -16.058], [3.679, 11.634, -16.058], [6.578, 7.576, -16.033], [6.458, 10.53, -16.016], [0.76, 11.07, -15.284], [5.085, 4.949, -15.265], [6.533, 2.916, -15.228], [3.658, 6.989, -15.216], [2.226, 9.031, -15.193], [7.987, 0.899, -15.151], [2.276, 4.547, -14.335], [7.836, 5.387, -14.326], [4.963, 9.476, -14.269], [5.134, 0.447, -14.239], [2.016, 1.35, -14.208], [8.11, 8.739, -14.129], [1.376, 6.904, -13.77], [0.126, 3.055, -13.753], [2.929, 11.1, -13.726], [5.902, 6.95, -13.698], [7.102, 11.109, -13.637], [4.294, 2.903, -13.624], [0.634, 11.544, -12.564], [1.544, 9.092, -12.491], [3.913, 5.535, -12.31], [6.305, 8.733, -12.216], [7.104, 1.361, -12.198], [8.358, 5.245, -11.759], [1.922, 1.273, -11.627], [4.319, 0.027, -11.562], [0.015, 10.903, -9.986], [4.375, 4.525, -9.849], [6.473, 2.846, -9.812], [2.18, 3.019, -9.66], [2.052, 9.277, -9.667], [6.586, 9.315, -9.605], [4.316, 10.637, -9.529], [8.611, 4.44, -9.389], [4.337, 6.046, -7.62], [2.2, 7.622, -7.618], [8.634, 12.193, -7.615], [6.471, 7.631, -7.595], [6.462, 1.498, -7.555], [2.149, 1.508, -7.519], [4.297, 0.033, -7.465], [8.651, 6.2, -7.44], [2.16, 3.054, -5.399], [0.0, 10.689, -5.399], [2.16, 9.162, -5.399], [0.0, 4.581, -5.399], [6.478, 3.054, -5.399], [4.319, 10.689, -5.399], [6.478, 9.162, -5.399], [4.319, 4.581, -5.399], [4.319, 6.108, -3.239], [2.16, 1.527, -3.239], [4.319, 12.216, -3.239], [2.16, 7.635, -3.239], [0.0, 6.108, -3.239], [6.478, 1.527, -3.239], [0.0, 12.216, -3.239], [6.478, 7.635, -3.239], [6.478, 9.162, -1.08], [4.319, 4.581, -1.08], [6.478, 3.054, -1.08], [4.319, 10.689, -1.08], [2.16, 9.162, -1.08], [0.0, 4.581, -1.08], [2.16, 3.054, -1.08], [0.0, 10.689, -1.08], [0.0, 0.0, 1.08], [6.478, 7.635, 1.08], [0.0, 6.108, 1.08], [6.478, 1.527, 1.08], [4.319, 0.0, 1.08], [2.16, 7.635, 1.08], [4.319, 6.108, 1.08], [2.16, 1.527, 1.08], [2.16, 3.054, 3.239], [0.0, 10.689, 3.239], [2.16, 9.162, 3.239], [0.0, 4.581, 3.239], [6.478, 3.054, 3.239], [4.319, 10.689, 3.239], [6.478, 9.162, 3.239], [4.319, 4.581, 3.239], [4.319, 6.108, 5.399], [2.16, 1.527, 5.399], [4.319, 0.0, 5.399], [2.16, 7.635, 5.399], [0.0, 6.108, 5.399], [6.478, 1.527, 5.399], [0.0, 0.0, 5.399], [6.478, 7.635, 5.399], [4.318, 4.538, 7.528], [6.465, 9.184, 7.526], [0.005, 4.562, 7.551], [2.16, 9.163, 7.546], [0.002, 10.69, 7.557], [6.486, 3.046, 7.555], [2.154, 3.035, 7.564], [4.306, 10.71, 7.588], [0.013, 0.084, 9.637], [6.453, 7.565, 9.638], [4.3, 6.044, 9.661], [8.629, 6.076, 9.694], [2.167, 7.579, 9.693], [4.296, 0.07, 9.71], [6.473, 1.556, 9.767], [2.15, 1.602, 9.814], [0.016, 10.574, 11.646], [6.431, 9.194, 11.664], [2.246, 9.143, 11.79], [4.316, 4.531, 11.855], [4.326, 10.744, 11.878], [8.581, 4.631, 11.924], [6.526, 3.0, 11.982], [2.121, 3.11, 12.026], [4.236, 6.135, 13.884], [6.256, 7.784, 13.958], [0.325, 11.55, 13.992], [8.443, 6.238, 14.004], [1.987, 7.708, 14.06], [1.543, 1.686, 14.206], [5.97, 1.781, 14.305], [4.617, 11.67, 14.374], [5.552, 8.866, 16.014], [7.196, 0.646, 16.036], [1.305, 8.917, 16.036], [2.679, 0.623, 16.066], [8.418, 4.597, 16.09], [4.19, 4.688, 16.114], [6.135, 3.074, 16.594], [6.482, 6.352, 16.614], [0.742, 2.314, 16.627], [3.27, 7.174, 16.616], [3.579, 10.439, 16.654], [0.426, 11.216, 16.684], [6.326, 10.842, 17.566], [0.554, 6.766, 17.574], [7.769, 8.807, 17.578], [1.992, 4.725, 17.585], [4.887, 0.663, 17.603], [3.44, 2.688, 17.611], [4.815, 8.23, 18.355], [4.96, 5.312, 18.385], [7.825, 1.232, 18.403], [7.678, 4.187, 18.413], [2.071, 9.339, 18.412], [1.937, 0.11, 18.428], [4.166, 10.832, 19.223], [7.041, 6.777, 19.215], [1.274, 2.702, 19.248], [8.477, 10.843, 19.253], [2.73, 6.763, 19.218], [5.603, 2.709, 19.229], [6.318, 9.307, 20.074], [0.554, 5.244, 20.082], [3.445, 1.164, 20.093], [6.314, 0.156, 20.083], [0.567, 8.287, 20.081], [3.44, 4.228, 20.09], [3.443, 8.802, 20.948], [6.322, 4.735, 20.962], [0.561, 0.659, 20.961], [4.884, 6.772, 20.952], [7.756, 2.695, 20.962], [2.003, 10.838, 20.959], [7.753, 10.321, 21.793], [2.0, 6.259, 21.797], [4.883, 2.189, 21.801], [4.881, 11.346, 21.798], [7.764, 7.28, 21.8], [2.002, 3.209, 21.798], [1.285, 8.805, 22.658], [4.166, 4.74, 22.656], [7.039, 0.66, 22.656], [5.604, 8.807, 22.652], [8.483, 4.738, 22.663], [2.72, 0.659, 22.66], [3.44, 7.275, 23.518], [6.325, 3.208, 23.518], [0.552, 11.341, 23.52], [3.439, 10.324, 23.524], [6.328, 6.264, 23.518], [0.56, 2.186, 23.518], [0.568, 6.773, 24.374], [3.442, 2.697, 24.349], [6.321, 10.836, 24.361], [2.001, 4.736, 24.354], [4.881, 0.658, 24.353], [7.764, 8.806, 24.367], [4.892, 8.29, 25.215], [7.767, 4.23, 25.246], [1.983, 0.139, 25.231], [1.994, 9.32, 25.237], [4.892, 5.247, 25.226], [7.75, 1.16, 25.235], [7.05, 6.772, 26.088], [1.274, 2.692, 26.06], [4.162, 10.848, 26.095], [2.72, 6.757, 26.108], [5.597, 2.706, 26.078], [8.49, 10.833, 26.118]]}, "structure_relaxed_in_r2scan": {"lattice_angstrom": [[8.638, 0.0, 0.0], [0.0, 12.216, 0.0], [2.701, -2.291, 42.959]], "species": ["Mo", "Mo", "Mo", "Mo", "Mo", "Mo", "Mo", "Mo", "Mo", "Mo", "Mo", "Mo", "Mo", "Mo", "Mo", "Mo", "Mo", "Mo", "Si", "Si", "Si", "Si", "Si", "As", "Mo", "As", "In", "As", "In", "In", "As", "In", "As", "As", "In", "In", "In", "In", "As", "As", "In", "As", "In", "As", "As", "As", "In", "In", "In", "As", "In", "As", "In", "As", "In", "As", "In", "As", "In", "As", "In", "As", "In", "As", "In", "As", "In", "As", "In", "As", "In", "As", "In", "As", "In", "As", "In", "As", "In", "As", "In", "As", "In", "As", "In", "As", "In", "As", "In", "As", "In", "As", "In", "As", "In", "As", "As", "In", "As", "In", "As", "In", "In", "As", "In", "As", "In", "In", "As", "In", "As", "As", "As", "In", "In", "As", "As", "As", "In", "In", "In", "As", "In", "In", "As", "As", "As", "In", "Si", "Si", "Si", "Si", "Si", "Si", "Mo", "Mo", "Mo", "Mo", "Mo", "Mo", "Mo", "Mo", "Mo", "Mo", "Mo", "Mo", "Mo", "Mo", "Mo", "Mo", "Mo", "Mo", "Si", "Si", "Si", "Si", "Si", "Si", "Mo", "Mo", "Mo", "Mo", "Mo", "Mo", "Mo", "Mo", "Mo", "Mo", "Mo", "Mo", "Mo", "Mo", "Mo", "Mo", "Mo", "Mo", "Si", "Si", "Si", "Si", "Si", "Si", "Mo", "Mo", "Mo", "Mo", "Mo", "Mo", "Mo", "Mo", "Mo", "Mo", "Mo", "Mo", "Mo", "Mo", "Mo", "Mo", "Mo", "Mo", "Si", "Si", "Si", "Si", "Si", "Si"], "cartesian_positions_angstrom": [[0.671, 6.509, -16.095], [0.785, 3.492, -16.072], [3.574, 2.409, -16.033], [3.672, 11.64, -16.055], [6.559, 7.589, -16.017], [6.45, 10.534, -16.032], [0.744, 11.081, -15.308], [5.067, 4.959, -15.278], [6.524, 2.922, -15.248], [3.662, 7.002, -15.255], [2.212, 9.028, -15.196], [7.975, 0.92, -15.158], [2.292, 4.586, -14.335], [7.826, 5.428, -14.33], [4.979, 9.476, -14.276], [5.109, 0.469, -14.254], [1.984, 1.381, -14.215], [8.068, 8.728, -14.134], [1.364, 6.905, -13.765], [0.09, 3.083, -13.702], [2.91, 11.103, -13.736], [5.831, 6.918, -13.666], [7.111, 11.117, -13.672], [4.3, 2.935, -13.608], [0.662, 11.509, -12.569], [1.509, 9.032, -12.522], [3.811, 5.606, -12.241], [6.265, 8.681, -12.207], [7.144, 1.315, -12.175], [8.443, 5.32, -11.777], [1.857, 1.286, -11.627], [4.277, 0.04, -11.597], [0.008, 10.886, -10.011], [4.413, 4.525, -9.83], [6.522, 2.837, -9.847], [2.22, 3.018, -9.674], [2.063, 9.252, -9.709], [6.588, 9.303, -9.605], [4.318, 10.63, -9.56], [8.652, 4.444, -9.405], [4.341, 6.028, -7.634], [2.215, 7.63, -7.594], [8.648, 12.18, -7.642], [6.473, 7.629, -7.575], [6.491, 1.505, -7.547], [2.162, 1.506, -7.515], [4.32, 0.026, -7.496], [8.665, 6.198, -7.465], [2.16, 3.054, -5.399], [0.0, 10.689, -5.399], [2.16, 9.162, -5.399], [0.0, 4.581, -5.399], [6.478, 3.054, -5.399], [4.319, 10.689, -5.399], [6.478, 9.162, -5.399], [4.319, 4.581, -5.399], [4.319, 6.108, -3.239], [2.16, 1.527, -3.239], [4.319, 12.216, -3.239], [2.16, 7.635, -3.239], [0.0, 6.108, -3.239], [6.478, 1.527, -3.239], [0.0, 12.216, -3.239], [6.478, 7.635, -3.239], [6.478, 9.162, -1.08], [4.319, 4.581, -1.08], [6.478, 3.054, -1.08], [4.319, 10.689, -1.08], [2.16, 9.162, -1.08], [0.0, 4.581, -1.08], [2.16, 3.054, -1.08], [0.0, 10.689, -1.08], [0.0, 0.0, 1.08], [6.478, 7.635, 1.08], [0.0, 6.108, 1.08], [6.478, 1.527, 1.08], [4.319, 0.0, 1.08], [2.16, 7.635, 1.08], [4.319, 6.108, 1.08], [2.16, 1.527, 1.08], [2.16, 3.054, 3.239], [0.0, 10.689, 3.239], [2.16, 9.162, 3.239], [0.0, 4.581, 3.239], [6.478, 3.054, 3.239], [4.319, 10.689, 3.239], [6.478, 9.162, 3.239], [4.319, 4.581, 3.239], [4.319, 6.108, 5.399], [2.16, 1.527, 5.399], [4.319, 0.0, 5.399], [2.16, 7.635, 5.399], [0.0, 6.108, 5.399], [6.478, 1.527, 5.399], [0.0, 0.0, 5.399], [6.478, 7.635, 5.399], [4.31, 4.542, 7.525], [6.466, 9.176, 7.543], [0.001, 4.564, 7.539], [2.157, 9.155, 7.561], [-0.0, 10.689, 7.55], [6.482, 3.044, 7.565], [2.149, 3.029, 7.579], [4.304, 10.7, 7.558], [0.004, 0.059, 9.664], [6.444, 7.561, 9.644], [4.291, 6.036, 9.685], [8.616, 6.062, 9.704], [2.15, 7.575, 9.694], [4.3, 0.068, 9.676], [6.475, 1.557, 9.752], [2.146, 1.59, 9.807], [-0.025, 10.575, 11.688], [6.406, 9.163, 11.705], [2.207, 9.134, 11.814], [4.351, 4.529, 11.857], [4.298, 10.723, 11.795], [8.597, 4.613, 11.903], [6.555, 2.958, 12.022], [2.153, 3.103, 12.04], [4.214, 6.115, 13.929], [6.251, 7.771, 14.019], [0.21, 11.651, 14.023], [8.446, 6.202, 14.027], [1.967, 7.728, 14.09], [1.596, 1.661, 14.198], [5.954, 1.686, 14.284], [4.425, 11.661, 14.27], [5.602, 8.915, 16.05], [7.117, 0.602, 16.077], [1.281, 8.91, 16.068], [2.744, 0.69, 16.102], [8.441, 4.603, 16.081], [4.179, 4.663, 16.125], [6.106, 3.037, 16.631], [6.488, 6.369, 16.63], [0.782, 2.333, 16.671], [3.264, 7.15, 16.642], [3.646, 10.508, 16.689], [0.41, 11.228, 16.713], [6.336, 10.849, 17.636], [0.56, 6.77, 17.617], [7.777, 8.808, 17.62], [1.999, 4.738, 17.622], [4.901, 0.674, 17.67], [3.453, 2.699, 17.667], [4.812, 8.248, 18.359], [4.965, 5.307, 18.38], [7.838, 1.236, 18.4], [7.688, 4.186, 18.389], [2.091, 9.363, 18.413], [1.949, 0.107, 18.426], [4.16, 10.828, 19.269], [7.018, 6.769, 19.234], [1.26, 2.693, 19.283], [8.504, 10.852, 19.282], [2.754, 6.783, 19.236], [5.636, 2.734, 19.268], [6.326, 9.306, 20.106], [0.551, 5.244, 20.108], [3.443, 1.166, 20.132], [6.327, 0.169, 20.119], [0.584, 8.3, 20.099], [3.456, 4.244, 20.115], [3.452, 8.807, 20.966], [6.327, 4.743, 20.981], [0.568, 0.658, 20.981], [4.892, 6.782, 20.966], [7.756, 2.695, 20.981], [2.013, 10.841, 20.984], [7.765, 10.334, 21.793], [2.011, 6.269, 21.784], [4.881, 2.2, 21.81], [4.894, 11.35, 21.802], [7.777, 7.28, 21.796], [2.002, 3.208, 21.796], [1.29, 8.813, 22.655], [4.166, 4.738, 22.656], [7.047, 0.66, 22.664], [5.603, 8.812, 22.652], [8.488, 4.733, 22.662], [2.722, 0.655, 22.666], [3.444, 7.277, 23.524], [6.331, 3.213, 23.531], [0.559, 11.344, 23.536], [3.442, 10.335, 23.535], [6.331, 6.268, 23.508], [0.566, 2.189, 23.53], [0.58, 6.783, 24.352], [3.436, 2.697, 24.333], [6.32, 10.839, 24.352], [2.002, 4.742, 24.34], [4.885, 0.664, 24.353], [7.761, 8.812, 24.349], [4.896, 8.308, 25.185], [7.779, 4.244, 25.223], [2.001, 0.149, 25.209], [2.003, 9.305, 25.209], [4.889, 5.254, 25.195], [7.746, 1.154, 25.213], [7.055, 6.785, 26.067], [1.284, 2.705, 26.053], [4.189, 10.865, 26.093], [2.711, 6.751, 26.105], [5.574, 2.699, 26.063], [8.487, 10.818, 26.098]]}}], "notes_on_the_results": {"notes": ["at electron barriers under 0.11 eV the Fermi level is inside r²SCAN's own conduction band, whose electrons may hold the barrier up", "the search could add or remove atoms at the chemical potentials given, as if from a reservoir, and the interface energy includes what that gained; had the two crystals been their only source, with pure elements left over, the same cells would give 1.95 J/m², or less if those elements reacted in turn"]}, "run_times": ["structure search with the learned potential PET-MAD (206 atoms): 1,439 s on 16 vCPUs (AMD EPYC).", "r²SCAN relaxation in our DFT code (206 atoms): 150 s on 60 vCPUs (Intel Xeon).", "r²SCAN single point in our DFT code (206 atoms): 712 s on 60 vCPUs (Intel Xeon)."]}